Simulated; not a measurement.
{"formula": "Ca2ZnSi2O7", "space_group": "P-42_1m", "property": "relaxed structure and ground state", "method": {"name": "r²SCAN+D3", "program": "dft", "in_general": "The crystal is relaxed with density functional theory in a plane-wave PAW code, using r²SCAN+D3, with spin. That is r²SCAN, a meta-GGA functional, with the D3(BJ) correction for dispersion forces. DFT starts from a learned potential's guess (PET-MAD or PET-OMat) where that lies near the starting structure, and from the starting structure too where the guess goes far. A few collinear magnetic orders are tried wherever a moment survives, and the relaxation keeps the starting symmetry unless such an order lowers it. All this is at 0 K, for perfectly ordered crystals, without zero-point energy, spin–orbit coupling or a Hubbard U. D3 adds an attraction between pairs of atoms, whose strength goes by their elements and their numbers of neighbours. It is used with Becke–Johnson damping and without its three-body term. D4 has one, but its pair terms differ too, since they depend on charges and have other fitted numbers. In the binding between layers, chains or molecules, that difference outweighed the triples in about half of 38 crystals that we compared. For some elements the pairs' strength can change abruptly with the number of neighbours, which put steps of up to 75 meV per atom in the energies of their measured crystals as we scaled the cells. Such steps turned up with Cr, Mn, Fe, Co, Ni, Ge, Mo, Tc, Ru, Pd, In, Sn, W, Re, Tl and Pb, though seldom with some of them."}, "values": {"volume_Å3_per_atom": 12.53, "density_g_per_cm3": 3.46, "formation_energy_eV_per_atom": -3.031, "band_gap_eV": 4.77, "least_direct_gap_eV": 5.03, "magnetic_order": "none"}, "structure": {"cell": {"a": 7.779, "c": 4.969}, "sites": [["Ca", "4e", 0.1674, 0.6674, 0.4965], ["Zn", "2a", 0, 0, 0], ["Si", "4e", 0.3587, 0.8587, 0.0663], ["O", "2c", 0, 0.5, 0.8163], ["O", "4e", 0.3583, 0.8583, 0.7452], ["O", "8f", 0.0823, 0.1848, 0.7781]], "relaxed_in": "r²SCAN+D3", "starting_structure": "a measured one from the Crystallography Open Database", "before_relaxation": {"space_group": "P-42_1m", "cell": {"a": 7.828, "c": 5.014}, "sites": [["Ca", "4e", 0.1678, 0.6678, 0.4939], ["Zn", "2a", 0, 0, 0], ["Si", "4e", 0.3607, 0.8607, 0.0606], ["O", "2c", 0, 0.5, 0.8229], ["O", "4e", 0.36, 0.86, 0.7449], ["O", "8f", 0.0818, 0.1885, 0.7847]]}}, "measured": ["Measured at an unlisted temperature: a = 7.828 Å and c = 5.014 Å (Louisnathan, Zeitschrift für Kristallographie 130, 427, 1969; COD 9008187). The relaxed volume is 2.1% smaller. In the measured cell, the relaxed fractional coordinates put every atom within 0.05 Å of its measured place."], "notes_on_the_results": {"notes": ["Relaxed Ca₂ZnSi₂O₇: space group P-42_1m, 24 atoms in the primitive cell, 12.53 Å³ per atom, 3.46 g/cm³", "Neighbours: Ca has 8 O at 2.38 to 2.69 Å. Zn has 4 O at 1.92 Å [ZnO₄ tetrahedron]. Si has 4 O (1 at 1.60, 2 at 1.62 and 1 at 1.66 Å) [SiO₄ tetrahedron, angles 101 to 118°]. O1 has 2 Si at 1.66 Å (139° apart) and 2 Ca at 2.43 Å. O2 has 1 Si at 1.60 Å and 3 Ca (1 at 2.44 and 2 at 2.69 Å). O3 has 1 Si at 1.62 Å, 1 Zn at 1.92 Å (Si–O–Zn 116°) and 2 Ca at 2.38 and 2.66 Å. The shortest Ca–Si distance is 3.00 Å, Zn–Si 3.02 Å, Si–Si 3.11 Å, Ca–Ca 3.68 Å and Ca–Zn 3.80 Å.", "Formation energy: −3.031 eV per atom, from fcc Ca (space group Fm-3m), hcp Zn (space group P6_3/mmc), Si (space group Fd-3m) and O₂ molecules.", "Magnetism: no moments survive from a start with parallel spins.", "Band gap (r²SCAN+D3): 4.77 eV, indirect, from Z to Γ. The least direct gap is 5.03 eV, at Γ."]}, "run_times": {"this_calculation": ["The learned potential PET-MAD, first guess at the structure, which DFT may not use (24 atoms): 10 s on 4 vCPUs (Intel Xeon).", "r²SCAN+D3 single point, 2 runs (24 atoms): 16 s (128 k-points) and 24 s (45 k-points, spin-polarised) on 4 vCPUs.", "r²SCAN+D3 relaxation (24 atoms, 45 k-points, 7 steps): 10 s on 16 vCPUs (AMD EPYC).", "r²SCAN+D3 single point with band energies (24 atoms, 45 k-points, bands at 43 k-points): 16 s on 16 vCPUs (AMD EPYC).", "r²SCAN+D3 single point with band energies, 2 runs (24 atoms, 45 k-points): 15 s (bands at 7 k-points) and 18 s (bands at 13 k-points) on 4 vCPUs (AMD EPYC).", "s-dftd3, D3 dispersion energies at several volumes (24 atoms): 1 s on 4 vCPUs (AMD EPYC).", "Together these used 13 vCPU-minutes."]}}